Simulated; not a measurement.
{"formula": "HoScO3", "space_group": "Pnma", "property": "lattice thermal conductivity", "of": {"temperature_K": 600}, "method": {"name": "the phonons' Boltzmann equation with three-phonon, four-phonon and isotope scattering, and wave-like tunnelling between branches, on forces from r²SCAN", "program": "Our DFT code, phono3py 4.13 and FourPhonon 1.3, with our own scripts for the force constants", "known_error": "In our tests near 300 K, some in PBEsol, crystals that were too anharmonic for this method or had imaginary modes came out at 0.3 to 4 times the measured value."}, "notes": ["An element's sites are numbered in the order in which the structure lists them.", "Wavevectors q are in the reciprocal axes of the conventional cell.", "Our tests of these vibrations against measurement had no crystal with a partly filled 4f shell in the core.", "The remaining notes are on the crystal's structure and ground state.", "Ho is calculated as trivalent, with its 4f electrons held in the core, so their moment and levels are left out. Its PAW file is pslibrary's, regenerated with an added f projector that was set by agreement with VASP.", "The gap in r²SCAN is usually too narrow, but the 4f levels that are left out, above all Pr's and Tb's, can really lie inside a wide gap, and make the real one narrower still."], "caution": "Some of these results are doubtful; see the notes after them.", "structure": {"cell": {"a": 5.691, "b": 7.894, "c": 5.388}, "sites": [["Ho", "4c", 0.064, 0.25, 0.4789], ["Sc", "4a", 0, 0, 0], ["O", "4c", 0.4416, 0.25, 0.6327], ["O", "8d", 0.1933, 0.5694, 0.6903]], "relaxed_in": "r²SCAN", "starting_structure": "a measured one from the Crystallography Open Database"}, "values": {"conductivity_W_per_m_K": null}, "ground_state": {"method": "r²SCAN", "program": "our DFT code", "energy_above_hull_meV_per_atom": 21, "magnetic_order_without_4f_moments": "none"}, "notes_on_the_results": {"notes": ["The conductivity isn't settled, since at 600 K the calculated widths of its phonons are on average 9.2% of their frequencies, and we trust this perturbation theory only up to 8%. The fitted force constants give no imaginary phonon.", "The solution itself came to 1.65 W/(m K), as a mean over directions. That and the figures below may be far off, and count as no values. In our tests, crystals that were too anharmonic mostly came out at 0.4 to 0.9 times their measured conductivities, but CuI at 4 times. The force constants were fitted to the forces in 70 randomly displaced supercells, with Born charges found by perturbation theory in our DFT code with r²SCAN.", "By direction, the solution came to 1.61 W/(m K) along a, 1.68 along b and 1.66 along c.", "The heat capacity is 3.21 MJ/(m³ K). In displacements as large as classical thermal motion's, the cubic forces are 20% of the harmonic ones. The strongest bonds set that figure, which says little of a loosely held atom. Over all the modes, most of which carry little heat, the phonons' widths are on average 9.2% of their frequencies. Four-phonon collisions make 27% of the scattering of those that carry the heat.", "Half of the heat is carried by phonons below 63 cm⁻¹, and nine tenths below 389, in a spectrum that reaches 703. Half is carried by free paths of over 5.5 nm, in modes that hold 0.51% of the heat capacity. Half is carried by phonons that are faster than 2.6 km/s, and half by those that live longer than 1.9 ps. These medians follow whichever modes still carry the heat, so more scattering can raise them.", "By frequency, in steps of 50 cm⁻¹ from zero, the shares of the heat are 38, 27, 7, 2, 5, 6, 3, 3, 3 and 2%, with 5% above 500. By branch, counted from the lowest at each wavevector, the first 6 carry 17, 23, 21, 2, 1 and 1%, and the other 54 together 36%.", "These are the 8 modes with the largest shares of the heat on this mesh of 315 wavevectors, each with its number of equivalent wavevectors, its frequency, speed and lifetime, and their joint share: branch 3 at q = (0, 0, 1/9), ×2, 45 cm⁻¹, 6.2 km/s, 7.6 ps, 5.0%; branch 2 at q = (1/7, 0, 1/9), ×4, 39 cm⁻¹, 3.4 km/s, 10 ps, 4.1%; branch 3 at q = (1/7, 0, 0), ×2, 58 cm⁻¹, 6.4 km/s, 3.8 ps, 3.4%; branch 1 at q = (0, 1/5, 0), ×2, 28 cm⁻¹, 3.3 km/s, 14 ps, 3.4%; branch 2 at q = (1/7, 0, 0), ×2, 32 cm⁻¹, 3.7 km/s, 11 ps, 3.4%; branch 2 at q = (0, 1/5, 0), ×2, 32 cm⁻¹, 3.7 km/s, 11 ps, 3.4%; branch 1 at q = (0, 0, 1/9), ×2, 23 cm⁻¹, 3.1 km/s, 17 ps, 2.8%; branch 2 at q = (1/7, 1/5, 1/9), ×8, 47 cm⁻¹, 3.0 km/s, 4.2 ps, 2.5%. The modes nearest Γ also stand for the longer waves that the mesh misses, so their shares, and those of the lowest frequencies, depend on the mesh. The four-phonon rates are sampled at random, so the lifetime and share of a mode that is scattered mostly that way can be far off.", "It would be 28% higher without four-phonon scattering, the same with one isotope of each element, and the same by relaxation times, which treat every collision as resisting the flow. Tunnelling between modes gives 42% of it, or 0.68 W/(m K), which is left out of the shares of the heat above. Our own correction for the longest sound waves, which phono3py's mesh samples poorly, gives 10% of the conductivity. In grains of 100 nm, whose walls scatter every phonon, it is 1.52 W/(m K), or 92% as much. That includes 0.69 W/(m K) of tunnelling, which was calculated again with the walls' scattering added to the modes' widths. Of the heat in those grains, tunnelling aside, half is carried below 73 cm⁻¹ and nine tenths below 408, and the lowest three branches carry 55%. With tunnelling, the conductivity within such a grain is 1.49 W/(m K) along a, 1.56 along b and 1.51 along c. Tunnelling isn't calculated again for the mean values without four-phonon scattering and with one isotope of each element, but is held at 0.68 W/(m K).", "By the fitted force constants, the lowest optical mode at Γ is 78 cm⁻¹, with 68% of its kinetic energy on Ho and 25% on O (25% on O2); and the lowest mode of the waves that double the cell, at q = (1/2, 0, 1/2), is 22 cm⁻¹, moving the atoms mostly along b, with 73% of its kinetic energy on Ho and 21% on O (19% on O2). Under 40 cm⁻¹ the fit can be off by tens of cm⁻¹, and can hide a weak instability. A mode can be low because its atoms are heavy, so these shares needn't show which atom is held most loosely.", "At 600 K its phonons are strongly damped. Heat then also shifts their frequencies, which is left out, and can change the value by a third or more. The 4f levels of Ho, which scatter phonons and hold heat in a real crystal, are left out.", "A separate calculation of its harmonic spectrum, by frozen waves, found no imaginary mode at its own wavevectors.", "The remaining notes are on the crystal's structure and ground state.", "Only estimates put some other structures of this formula higher, so one may still be lower. They rest on stored DFT results in VASP's r²SCAN, shifted by a fit to the scale of our DFT code's r²SCAN. Only the shift depends on structures that a learned potential relaxed."]}, "run_times": {"this_property": ["Drawing of randomly displaced supercells: 2 s on 4 vCPUs (Intel Xeon).", "Our DFT code, r²SCAN single point, 36 runs: from 15 s (60 atoms, 6 k-points) to 3.2 min (100 atoms, 4 k-points) on 4 vCPUs, summing to 27 min.", "Our DFT code, r²SCAN single point, 38 runs: from 7 s (100 atoms, 3 k-points) to 29 s (100 atoms, 6 k-points) on 16 vCPUs, summing to 9.7 min.", "Our DFT code, r²SCAN DFPT permittivity and Born charges with their ground state (20 atoms, 36 k-points, 144-point k-mesh for the field's response in a reduced basis): 2.0 min on 16 vCPUs (Intel Xeon).", "phono3py and FourPhonon, phonon Boltzmann transport with three-phonon scattering and randomly sampled four-phonon processes, after a fit of force constants to given forces (20 atoms, 315 three-phonon q-points): 5.1 min on 16 vCPUs (AMD EPYC).", "Together these used 6.3 vCPU-hours."]}}